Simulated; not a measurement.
{"formula": "KCu2NbSe4", "space_group": "Ama2", "property": "relaxed structure and formation energy", "method": {"name": "r²SCAN+rVV10", "program": "dft", "known_error": "On compounds with a large volume per atom in our tests, it missed measured formation enthalpies by 0.06 eV per atom and volumes by 1.7% on average. Its competing phases and elements may have used any of our builds. Put on one zero, their energies agreed within 0.13 meV per atom in nine of ten, but about one magnetic run in fifty ended in another state."}, "notes": ["A learned potential took the relaxation's first steps, and DFT finished it. No distortion of lower symmetry was looked for, except any that an order of spins or orbitals brings, so the crystal may be unstable against one.", "The hull is built from a list of measured and predicted phases of these elements, in the same method. Most of those were relaxed by a learned potential and then loosely by DFT, which in a few left the potential's cell as it was.", "In our tests the cohesive energies of 22 transition metals missed by 0.4 eV per atom on average, and a compound carries its elements' errors in proportion.", "A label such as Cu1 counts that element's sites, in the structure's order.", "The formation energy is relative to bcc K, fcc Cu, bcc Nb and trigonal Se.", "Our list of phases has no other structure of this formula, so none was compared.", "r²SCAN+rVV10 puts Cu's and Ag's filled d levels too high, so such a compound's gap is typically 0.6 to 1.1 eV too narrow, and can close."], "values": {"formation_energy_eV_per_atom": -0.838, "energy_above_hull_meV_per_atom": 0, "cohesive_energy_eV_per_atom": 4.18, "band_gap_eV": 1.59, "gap_is_direct": false, "least_direct_gap_eV": 1.61, "density_g_per_cm3": 4.72, "volume_Å3_per_atom": 25.26, "magnetic_order": "none", "dimensions_of_bonding": 3, "is_polar": true, "nearest_neighbours_Å": {"Cu–Se": 2.41, "Nb–Se": 2.41, "K–Se": 3.39}, "neighbours": {"K": "9 Se at 3.39 to 3.85 Å [2 more Se at 4.42 Å]", "Cu1 and Cu2": "4 Se at 2.41 to 2.43 Å and 2 Nb at 2.82 Å [CuSe₄ tetrahedron, angles 104 to 114°]", "Nb": "4 Se (1 at 2.41, 2 at 2.43 and 1 at 2.46 Å) and 4 Cu at 2.82 Å [NbSe₄ tetrahedron]", "Se1": "1 Nb at 2.41 Å, 1 Cu at 2.43 Å (Nb–Se–Cu 71°) and 4 K (1 at 3.39, 1 at 3.48 and 2 at 3.85 Å)", "Se2": "3 Cu (1 at 2.42 and 2 at 2.43 Å), 1 Nb at 2.46 Å and 1 K at 3.48 Å", "Se3": "2 Cu at 2.41 and 2.42 Å, 1 Nb at 2.43 Å and 2 K at 3.63 and 3.66 Å"}, "shortest_distances_of_other_pairs_Å": {"Cu–Cu": 3.81}, "lowest_mixture_of_other_formulas": [{"formula": "K3Cu3Nb2Se8", "space_group": "C2/c", "share_of_atoms": 0.667, "formation_energy_eV_per_atom": -0.964, "structure_is_from": "the Materials Project"}, {"formula": "Cu3NbSe4", "space_group": "P-43m", "share_of_atoms": 0.333, "formation_energy_eV_per_atom": -0.578, "structure_is_from": "the Materials Project"}], "energy_above_that_mixture_meV_per_atom": -3}, "measured": ["Measured at an unlisted temperature: a = 7.645 Å, b = 18.791 Å and c = 5.663 Å (Lu and Ibers, Journal of Solid State Chemistry 94, 381, 1991; COD 1540320). The relaxed volume is 0.6% smaller. In the measured cell, the relaxed fractional coordinates put every atom within 0.04 Å of its measured place.", "Measured: volume 25.42 Å³/atom (diffraction)."], "structure": {"cell": {"a": 7.62, "b": 18.814, "c": 5.639}, "sites": [["K", "4b", 0.25, 0.1822, 0], ["Cu", "4a", 0, 0, 0.2634], ["Cu", "4b", 0.25, 0.3929, 0.2453], ["Nb", "4b", 0.25, 0.3895, 0.7454], ["Se", "4b", 0.25, 0.2868, 0.4904], ["Se", "4b", 0.25, 0.4972, 0.4972], ["Se", "8c", 0.0089, 0.1076, 0.4964]], "relaxed_in": "r²SCAN+rVV10", "before_relaxation": {"source": "a measured one from the Crystallography Open Database", "space_group": "Ama2", "cell": {"a": 7.645, "b": 18.791, "c": 5.663}, "sites": [["K", "4b", 0.25, 0.1829, 0], ["Cu", "4a", 0, 0, 0.2675], ["Cu", "4b", 0.25, 0.3923, 0.2465], ["Nb", "4b", 0.25, 0.389, 0.7467], ["Se", "4b", 0.25, 0.2865, 0.4963], ["Se", "4b", 0.25, 0.4963, 0.5003], ["Se", "8c", 0.0076, 0.1092, 0.4958]]}}, "notes_on_the_results": {"notes": ["Through its 4 Se, Cu1 shares edges with 2 Nb, and corners with 6 Cu (Cu–Se–Cu 103 to 112°). Through its 4 Se, Cu2 shares edges with 2 Nb, and corners with 4 Cu (Cu–Se–Cu 107 to 112°). Through its 4 Se, Nb shares edges with 4 Cu. That count leaves out K.", "The relaxed crystal is itself among the listed phases, one from the Materials Project, and the Materials Project or the COD lists a sample in its space group.", "No moments survive from a start with parallel spins.", "The band gap is indirect, from the zone-boundary point k = (0, 1, 0) to a point near k = (0, 0, 0.44). The least direct gap lies at the zone-boundary point k = (0, 0.5, 0.5). Here k is in the reciprocal axes of the conventional cell."]}, "run_times": {"relaxation_and_ground_state": ["r²SCAN+rVV10 single point, 2 runs (16 atoms): 29 s (24 k-points, spin-polarised) and 57 s (120 k-points) on 4 vCPUs (Intel Xeon 6975P-C).", "r²SCAN+rVV10 relaxation (16 atoms, 24 k-points, 6 steps): 73 s on 4 vCPUs (Intel Xeon Platinum 8375C).", "r²SCAN+rVV10 single point with band energies, 2 runs (16 atoms, 24 k-points): 24 s (bands at 19 k-points) and 82 s (bands at 50 k-points) on 4 vCPUs (Intel Xeon).", "Together these used 18 vCPU-minutes."]}}